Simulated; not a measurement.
{"formula": "La3BiO6", "space_group": "R-3", "property": "spin–orbit splittings at the band edges", "method": {"name": "r²SCAN with spin–orbit coupling", "program": "dft", "known_error": "In our tests on 11 semiconductors with no atom heavier than tellurium, r²SCAN's split-off energies were typically 5% under the measured ones (in Carrier and Wei, arXiv:cond-mat/0403409), while its gaps are usually too narrow, and its spin splittings have had only one test against measurement (Sakano et al., arXiv:1205.3005)."}, "notes": ["The bands, and so the gap, were made self-consistent with spin–orbit coupling, with no atom moved.", "The crystal has an inversion, which with time reversal keeps every level twofold, so no band's spins are split.", "Coordinates of k are in the reciprocal axes of the conventional cell.", "The remaining notes are on the crystal's structure and ground state.", "With spin–orbit coupling a gap in r²SCAN is usually too narrow, so it needn't be nearer the real one than the gap without."], "structure": {"cell": {"a": 10.253, "c": 11.95}, "sites": [["La", "18f", 0.0389, 0.2656, 0.2087], ["Bi", "3a", 0, 0, 0], ["Bi", "3b", 0, 0, 0.5], ["O", "18f", 0.028, 0.1879, 0.8713], ["O", "18f", 0.0287, 0.2192, 0.4045]], "relaxed_in": "r²SCAN", "starting_structure": "a calculated one from the Alexandria database"}, "values": {"r²SCAN_gap_without_the_coupling_eV": 3.12, "r²SCAN_gap_with_the_coupling_eV": 2.8, "valence_top_at": "near k = (0, 0, 1)", "conduction_bottom_at": "near k = (0, 0, 0.5)", "valence_spin_splitting_meV": 0, "valence_spin_splitting_coefficient_α_eV_Å": 0, "conduction_spin_splitting_meV": 0, "conduction_spin_splitting_coefficient_α_eV_Å": 0}, "ground_state": {"method": "r²SCAN", "program": "dft", "energy_above_hull_meV_per_atom": 56, "magnetic_order": "none"}, "notes_on_the_results": {"notes": ["Without the coupling, neither edge is a threefold level that lies clear of the other bands, so no split-off energy is given.", "The remaining notes are on the crystal's structure and ground state.", "Without spin–orbit coupling, a wide gap in r²SCAN of an oxide of Bi is typically within about 10% of the measured edge of absorption."]}, "run_times": {"this_property": ["r²SCAN+SOC single point with band energies (20 atoms, 32 k-points, with a search for the band edges over many further k-points): 16 s on 16 vCPUs (AMD EPYC)."]}}